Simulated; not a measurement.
{"formula": "C16H8N4", "space_group": "P2_1/c", "property": "Bader charges", "method": {"name": "r²SCAN+rVV10, with Bader's analysis of the density", "program": "our DFT code", "known_error": "In our tests on over 100 crystals, our DFT code's and VASP's mean charges of an element differed by 0.01 e in the median, and by about 0.3 e at most, in perchlorates, where our DFT code's match a calculation with all the electrons."}, "notes": ["Sites are numbered by element in the order of the structure's list, and are given only where an element's atoms differ by 0.05 e or more.", "A Bader charge is not an oxidation state: in a salt it's usually smaller, and in an alloy it also counts how the atoms share the space.", "Our own script averages the atoms' charges, and gives any maximum of the density on a bond between two like atoms of a non-metal or metalloid to those atoms."], "caution": "The crystal's structure or ground state is in some doubt; see the notes after the results.", "structure": {"cell": {"a": 4.571, "b": 14.278, "c": 8.563, "beta": 88.64}, "sites": [["C", "4e", 0.0198, 0.2279, 0.2703], ["C", "4e", 0.0456, 0.0565, 0.2629], ["C", "4e", 0.1399, 0.1446, 0.3271], ["C", "4e", 0.1674, 0.5569, 0.3528], ["C", "4e", 0.186, 0.7257, 0.3442], ["C", "4e", 0.2803, 0.6402, 0.406], ["C", "4e", 0.3512, 0.5188, 0.9158], ["C", "4e", 0.4427, 0.0693, 0.4809], ["H", "4e", 0.0937, 0.2062, 0.8182], ["H", "4e", 0.2358, 0.0101, 0.8991], ["H", "4e", 0.2776, 0.7099, 0.8876], ["H", "4e", 0.4422, 0.6408, 0.4966], ["N", "4e", 0.1566, 0.5291, 0.8097], ["N", "4e", 0.3463, 0.1509, 0.4421]], "relaxed_in": "r²SCAN+rVV10", "starting_structure": "a measured one from the Crystallography Open Database"}, "values": {"mean_charges_e": {"C": 0.27, "H": 0.08, "N": -1.24}, "charges_of_unlike_sites_e": {"C1": 0.0, "C2": 0.43, "C3": 0.44, "C4": -0.03, "C5": -0.01, "C6": -0.03, "C7": 0.68, "C8": 0.69}, "mean_basin_volumes_Å3": {"C": 9.6, "H": 7.1, "N": 16.5}}, "ground_state": {"method": "r²SCAN+rVV10", "program": "our DFT code", "energy_above_hull_meV_per_atom": 304, "magnetic_order": "none"}, "notes_on_the_results": {"notes": ["The remaining notes are on the crystal's structure and ground state.", "Its volume ends 6% smaller than in the measured structure from which it began. The calculation leaves out thermal and zero-point expansion.", "In our tests on crystals of molecules, so narrow a gap in r²SCAN+rVV10 was typically 25 to 40% narrower than HSE06's, which may itself be too narrow."]}, "run_times": {"this_property": ["Our DFT code, r²SCAN+rVV10 single point with Bader charges (56 atoms, 72 k-points): 32 s on 16 vCPUs (Intel Xeon)."]}}